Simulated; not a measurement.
{"formula": "LaSn3", "space_group": "Pm-3m", "property": "Bader charges", "method": {"name": "r²SCAN, with Bader's analysis of the density", "program": "our DFT code", "known_error": "In our tests on over 100 crystals, our DFT code's and VASP's mean charges of an element differed by 0.01 e in the median, and by about 0.3 e at most, in perchlorates, where our DFT code's match a calculation with all the electrons."}, "notes": ["A Bader charge is not an oxidation state: in a salt it's usually smaller, and in an alloy it also counts how the atoms share the space.", "Our own script averages the atoms' charges, and gives any maximum of the density on a bond between two like atoms of a non-metal or metalloid to those atoms.", "Electrons between the atoms, as in an electride, count as an atom's unless the density has a maximum there.", "The values leave out spin–orbit coupling.", "The remaining notes are on the crystal's structure and ground state.", "r²SCAN puts grey tin, the reference for Sn, about 0.1 eV per atom too far below white tin, the metal (against the real difference in Mehl et al., arXiv:2010.07168). So a metal's formation energy can be about 0.1 eV too high for each Sn atom, as our fit to measured intermetallics also finds, with a wide scatter. That changes its energy above the hull only where elemental Sn is a competing phase."], "structure": {"cell": {"a": 4.801}, "sites": [["La", "1a", 0, 0, 0], ["Sn", "3c", 0, 0.5, 0.5]], "relaxed_in": "r²SCAN", "starting_structure": "a measured one from the Crystallography Open Database"}, "values": {"mean_charges_e": {"La": 1.35, "Sn": -0.45}, "mean_basin_volumes_Å3": {"La": 23.0, "Sn": 29.2}}, "ground_state": {"method": "r²SCAN", "program": "our DFT code", "energy_above_hull_meV_per_atom": 3, "magnetic_order": "none"}, "run_times": {"this_property": ["Our DFT code, r²SCAN single point with Bader charges (4 atoms, 2,048 k-points): 9 s on 4 vCPUs (AMD EPYC)."]}}